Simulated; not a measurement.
{"formula": "PrPdPb", "space_group": "P-62m", "property": "optical response and colour of a metal", "method": {"name": "r²SCAN", "program": "our DFT code", "known_error": "In our tests on 21 metals, its reflectance near 633 nm missed the measured one by 4 percentage points in the median, but by 19 to 28 in copper, TiN and AuAl₂, and in an earlier test by 38 in VN."}, "notes": ["The spectrum is that of independent particles, without local fields or spin–orbit coupling. The free electrons' damping isn't calculated, but taken as 0.1 eV. The transitions between bands are smeared by 0.1 eV, and their lifetimes, which would smooth peaks and dips, are left out.", "A reflectance is a flat surface's at normal incidence, and the colour is that of its mirror reflection in daylight. They and ε are means over polarisations. The film is free-standing and has that mean ε, and the sunlight is AM1.5G. The sphere is far smaller than the wavelength, and a value for a range is a mean over photon energy. The dip is the lowest clear local minimum from 390 to 750 nm, and its place is only rough.", "The 4f electrons of Pr are held in the core, so every transition from or to them is missing.", "The lowest plasmon is taken as the first energy at which ε₁ rises through zero with an ε₂ under 2, or under 5 if that zero is sharp. The strongest peak of energy loss can lie far higher. Over 8 eV ε₁ often grazes zero, so the plasmon can be many eV wide, and another zero could have counted. Its energy hasn't been tested against measurement.", "The remaining notes are on the crystal's structure and ground state.", "Pr is calculated as trivalent, with its 4f electrons held in the core, so their moment and levels are left out. Its PAW file is pslibrary's, regenerated with an added f projector that was set by agreement with VASP.", "The ground state's values with spin–orbit coupling are our DFT code's without it, plus the changes that VASP finds in r²SCAN, since our DFT code can't add it with our PAW files that hold 4f electrons in the core."], "caution": "The crystal's structure or ground state is in some doubt; see the notes after the results.", "values": {"unscreened_plasma_energy_of_free_electrons_eV": 2.51, "least_unscreened_plasma_energy_over_polarisations_eV": 2.11, "polarisation_of_plasmon_and_onset": "along c", "lowest_plasmon_eV": 12.36, "interband_onset_eV": null, "reflectance_percent": {"450 nm": 53, "550 nm": 46, "633 nm": 54, "650 nm": 56}, "permittivity_at_633_nm": {"ε1": -0.78, "ε2": 20}, "dip_in_reflectance": {"wavelength_nm": 560, "reflectance_percent": 46}, "interband_ε2": {"0.5 eV": 22, "0.75 eV": 27, "1 eV": 49, "1.25 eV": 35, "1.5 eV": 29, "2 eV": 18, "3 eV": 19, "5 eV": 8.2}, "plasmonic_quality_−ε1/ε2_at_633_nm": 0.04, "colour_CIELAB": {"L*": 75, "a*": 5, "b*": -5, "C*": 7}, "sunlight_absorbed_by_an_opaque_piece_percent": 44, "daylight_through_a_10_nm_film_percent": 25, "width_of_hyperbolic_range_eV": 0.0, "absorption_of_a_small_sphere_in_water_um2_per_um3": {"400 to 700 nm": 12, "700 to 1350 nm": 4.2}, "mean_interband_ε2_from_800_to_2500_nm": 34}, "structure": {"cell": {"a": 7.821, "c": 4.152}, "sites": [["Pr", "3f", 0.4083, 0, 0], ["Pd", "1a", 0, 0, 0], ["Pd", "2d", "1/3", "2/3", 0.5], ["Pb", "3g", 0.7435, 0, 0.5]], "relaxed_in": "r²SCAN", "starting_structure": "a calculated one from the Materials Project"}, "ground_state": {"method": "r²SCAN", "program": "our DFT code", "energy_above_hull_meV_per_atom": 0, "magnetic_order_without_4f_moments": "none"}, "notes_on_the_results": {"notes": ["The free electrons' plasma energy is 2.51 eV (2.1 across c and 3.2 along c). The plasmon is given for light polarised along c, where the crystal conducts best. That polarisation's ε₁ first rises through zero at 0.44 eV, but with an ε₂ of 19 that is too damped to count as a plasmon. The lowest zero that is sharp, or has little loss, is the plasmon at 12.36 eV.", "Up to 8 eV, the mean ε₂ of the transitions between bands has local peaks of 49 at 1.0 eV and 21 at 2.7 eV. For light polarised along c, the ε₂ of the transitions between bands is already over 1 at 0.3 eV, the lowest energy that is looked at, so no onset is given. A clear window, in which it stays under 1 just above the plasmon, is looked for only where the plasmon lies under 5 eV.", "At 633 nm, depending on the polarisation, it reflects 57% across c and 47% along c, a contrast of 9 points by the unrounded values.", "The absorption of a small sphere of it in water has no strong, clear peak between 0.5 and 5 eV, but rises to 65 μm² per μm³ by 5 eV. The sphere's plasmon needs ε₁ near −3.5 and a small ε₂.", "From 1.02 eV to 1.90 eV, ε₁ is negative for one polarisation and positive for another, and that is the widest of several such stretches. But to count as hyperbolic it has to be larger in size than ε₂ in both, and no such range is 0.05 eV wide. Within that stretch it comes nearest at 1.26 eV, where ε is 13 + 35i across c and −13 + 35i along c.", "The remaining notes are on the crystal's structure and ground state.", "Learned potentials relaxed some other structures of this formula and put them higher, and DFT didn't calculate them, so one may still be lower."]}, "run_times": {"this_property": ["Our DFT code, r²SCAN single point with independent-particle optics (9 atoms, 396 k-points, 92 empty bands): 28 min on 4 vCPUs (AMD EPYC)."]}}